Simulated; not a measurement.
{"formula": "Rb4YAc3O8", "space_group": "R-3m", "property": "orbital make-up of the electronic states", "method": {"name": "r²SCAN, with Löwdin's projections of the states", "program": "our DFT code", "known_error": "In our tests on 61 crystals, our DFT code and VASP agreed within 0.05 eV on a centre and 1 point on a share nine times in ten, but another choice of orbitals often changes a share by 10 to 60% of itself, and typically moves a centre by 0.1 eV, or by 0.3 for an early metal's d and 0.7 for a metal's p."}, "notes": ["Our DFT code projects the states on free atoms' orbitals, made orthogonal by Löwdin's method, and our own script averages over energy, so counts and shares are approximate.", "A shell's centre is the mean energy of the middle 80% of its filled states, over all its element's atoms, and its marks are the means around their 10% and 90% points. Its count includes its share of the bonds, so a formally empty shell has one too.", "What a shell has below the lowest energy that is counted, as in the 2s bands of N, O and F, is left out, so its count can be short.", "Energies are from the valence-band top, and states are counted down to −12 eV, or −17 for Rb 4p. A shell may have gaps between its marks, so its centre is a mean and needn't be a level. Weight in a distant band can pull a mark far out, and the centre too.", "The shares of the highest filled and the lowest empty state are means over any states that are degenerate with them. Those within 0.3 eV can differ, since a flatter band nearby can outweigh that state.", "The d shells of Y and Ac are wide enough to take in part of the neighbours' states, so their weight in the filled states can be too high.", "The f shell of Ac is empty in the free atom, so its count is mixed in from other states, and its weight in the filled states depends much on the projection.", "These states are calculated without spin–orbit coupling, which would split Rb 4p.", "The remaining notes are on the crystal's structure and ground state.", "The gap in r²SCAN is typically 20 to 30% too narrow, by our tests.", "With spin–orbit coupling a gap in r²SCAN is usually too narrow, so it needn't be nearer the real one than the gap without."], "caution": "Some of these results are doubtful; see the notes after them.", "values": {"filled_shells": {"Rb 4p": {"electrons_per_atom": 5.9, "centre_eV": -10.42, "lower_mark_eV": -11.2, "upper_mark_eV": -10.0}, "Y 4d": {"electrons_per_atom": 1.2, "centre_eV": -1.56, "lower_mark_eV": -2.6, "upper_mark_eV": -0.6}, "Ac 6d": {"electrons_per_atom": 1.2, "centre_eV": -1.69, "lower_mark_eV": -3.9, "upper_mark_eV": -0.8}, "Ac 5f": {"electrons_per_atom": 0.5, "centre_eV": -1.15, "lower_mark_eV": -5.1, "upper_mark_eV": -0.4}, "O 2p": {"electrons_per_atom": 4.9, "centre_eV": -1.19, "lower_mark_eV": -2.1, "upper_mark_eV": -0.4}}, "shares_within_0.3_eV_of_the_valence_band_top_percent": {"O 2p": 87, "Ac 5f": 2, "Ac 6d": 1, "Y 4d": 1, "the rest": 9}, "shares_within_0.3_eV_of_the_conduction_band_bottom_percent": {"Ac 6d": 34, "O 2p": 6, "Y 4d": 4, "Ac 5f": 1, "the rest": 56}, "shares_of_the_highest_filled_state_percent": {"O 2p": 89, "Ac 5f": 1, "the rest": 10}, "shares_of_the_lowest_empty_state_percent": {"O 2p": 7, "Ac 6d": 6, "the rest": 87}}, "structure": {"cell": {"a": 7.554, "c": 19.709}, "sites": [["Rb", "3a", 0, 0, 0], ["Rb", "9e", 0.5, 0, 0], ["Y", "3b", 0, 0, 0.5], ["Ac", "9d", 0.5, 0, 0.5], ["O", "6c", 0, 0, 0.2298], ["O", "18h", 0.1569, 0.8431, 0.5606]], "relaxed_in": "r²SCAN", "starting_structure": "a calculated one from the Alexandria database"}, "ground_state": {"method": "r²SCAN", "program": "our DFT code", "energy_above_hull_meV_per_atom": 28, "magnetic_order": "none"}, "notes_on_the_results": {"notes": ["The highest energy at which Rb 4p holds most of the states is −9.94 eV, and the next band begins 7.25 eV above that.", "The rest of the states lies in shells that aren't named, such as most elements' outer s, or in no orbital, as between the atoms. At the conduction-band bottom it is so large that the named shells are a poor description. Most metals' empty p shells aren't projected on, so their neighbours' counts and shares take in part of that weight."]}, "run_times": {"this_property": ["Our DFT code, r²SCAN single point with density of states (16 atoms, 4×4×4 k-mesh, 9×9×9 k-mesh for the density of states): 25 s on 16 vCPUs (AMD EPYC)."]}}